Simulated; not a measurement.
{"formula": "Cs4Rb3KH8", "space_group": "R-3m", "property": "spin–orbit splittings at the band edges", "method": {"name": "r²SCAN with spin–orbit coupling", "program": "dft", "known_error": "In our tests on 11 semiconductors with no atom heavier than tellurium, r²SCAN's split-off energies were typically 5% under the measured ones (in Carrier and Wei, arXiv:cond-mat/0403409), while its gaps are usually too narrow, and its spin splittings have had only one test against measurement (Sakano et al., arXiv:1205.3005)."}, "notes": ["The bands, and so the gap, were made self-consistent with spin–orbit coupling, with no atom moved.", "The crystal has an inversion, which with time reversal keeps every level twofold, so no band's spins are split.", "The remaining notes are on the crystal's structure and ground state.", "The gap in r²SCAN+rVV10 is typically 20 to 30% too narrow, by our tests."], "values": {"r²SCAN_gap_without_the_coupling_eV": 2.73, "r²SCAN_gap_with_the_coupling_eV": 2.73, "valence_top_at": "Γ", "conduction_bottom_at": "Γ", "valence_spin_splitting_meV": 0, "valence_spin_splitting_coefficient_α_eV_Å": 0, "conduction_spin_splitting_meV": 0, "conduction_spin_splitting_coefficient_α_eV_Å": 0}, "structure": {"cell": {"a": 8.551, "c": 21.273}, "sites": [["Cs", "3a", 0, 0, 0], ["Cs", "9e", 0.5, 0, 0], ["Rb", "9d", 0.5, 0, 0.5], ["K", "3b", 0, 0, 0.5], ["H", "6c", 0, 0, 0.2446], ["H", "18h", 0.1638, 0.8362, 0.5767]], "relaxed_in": "r²SCAN+rVV10", "starting_structure": "a calculated one from the Alexandria database"}, "ground_state": {"method": "r²SCAN+rVV10", "program": "dft", "energy_above_hull_meV_per_atom": 12, "magnetic_order": "none"}, "notes_on_the_results": {"notes": ["Without the coupling, neither edge is a threefold level that lies clear of the other bands, so no split-off energy is given."]}, "run_times": {"this_property": ["r²SCAN single point, 2 runs (16 atoms): 11 s (3×3×3 k-mesh) and 18 s (108 k-points) on 4 vCPUs (Intel Xeon).", "r²SCAN single point with band energies (16 atoms, 3×3×3 k-mesh, bands at 35 k-points): 12 s on 16 vCPUs (Intel Xeon).", "r²SCAN single point with band energies (16 atoms, 3×3×3 k-mesh, bands at 3 k-points): 8 s on 4 vCPUs (Intel Xeon).", "r²SCAN+SOC single point with band energies (16 atoms, 3×3×3 k-mesh, with a search for the band edges over many further k-points): 11 s on 16 vCPUs (Intel Xeon).", "Together these used 8.6 vCPU-minutes."]}}